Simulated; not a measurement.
{"series": "Defects on Al's site in Al2O3, at a charge of +3, as scatterers of heat", "what_changes": "the guest", "about": "These values are gathered from the members' own records, and the series may have further members that aren't given here. A pair of members is compared in the methods that have both. The methods disagree on it if two put it in opposite orders, each by more than any stated margin, and it's otherwise too close to tell if one is within that margin. Signs are counted likewise. A percentage is null where the mean size is within the margin. Agreement between methods doesn't show that they're right.", "quantities": [{"quantity": "the thermal resistivity that 1e20 defects per cm³ add at 300 K, in m K/kW", "methods_and_checks": ["Each value is from VASP's force constants in that method, our T-matrix for one defect, and phono3py's Boltzmann equation, with our own sum over the three lowest branches. HSE06 and PBEsol take part of their force constants from r²SCAN, so the three aren't independent. Scattering by free carriers is left out, and for dopants that give them the measured added resistivity is typically four times r²SCAN's. For other impurities r²SCAN's is typically off by a factor of 1.6, either way. Both missed our pass mark of 1.5. Defects nearly always lower the conductivity, so the tally of signs says little here."], "members": [{"member": "Be", "note": "In r²SCAN the guest has moved 0.8 Å off the site of the Al that it replaces, so it isn't a plain substitution.", "r²SCAN": 9.26, "HSE06": 9.32, "PBEsol": 10.1}, {"member": "Mo", "r²SCAN": 12.9, "HSE06": 13.1, "PBEsol": 13.6}, {"member": "W", "r²SCAN": 19.6, "HSE06": 19.9, "PBEsol": 20.7}], "agreement": {"all methods": {"on_each_member's_sign": {"agree": 3, "disagree": 0}, "on_each_pair's_order": {"agree": 3, "disagree": 0}}, "HSE06 against r²SCAN": {"on_each_member's_sign": {"agree": 3, "disagree": 0}, "on_each_pair's_order": {"agree": 3, "disagree": 0}, "mean_difference": 0.187, "mean_absolute_difference_as_percent_of_the_mean_size": 1.3, "mean_absolute_difference_in_changes_between_members_as_percent_of_their_mean_size": 2.3}, "PBEsol against r²SCAN": {"on_each_member's_sign": {"agree": 3, "disagree": 0}, "on_each_pair's_order": {"agree": 3, "disagree": 0}, "mean_difference": 0.88, "mean_absolute_difference_as_percent_of_the_mean_size": 6.3, "mean_absolute_difference_in_changes_between_members_as_percent_of_their_mean_size": 3.9}}}, {"quantity": "the fall in the conductivity, as a mean over directions, at 300 K with 1e20 defects per cm³, in per cent", "methods_and_checks": ["Each value is from VASP's force constants in that method, our T-matrix for one defect, and phono3py's Boltzmann equation, with our own sum over the three lowest branches. HSE06 and PBEsol take part of their force constants from r²SCAN, so the three aren't independent. Scattering by free carriers is left out, and for dopants that give them the measured added resistivity is typically four times r²SCAN's. For other impurities r²SCAN's is typically off by a factor of 1.6, either way. Both missed our pass mark of 1.5. Defects nearly always lower the conductivity, so the tally of signs says little here."], "members": [{"member": "Be", "note": "In r²SCAN the guest has moved 0.8 Å off the site of the Al that it replaces, so it isn't a plain substitution.", "r²SCAN": 26.5, "HSE06": 25.5, "PBEsol": 26.7}, {"member": "Mo", "r²SCAN": 33.4, "HSE06": 32.5, "PBEsol": 32.8}, {"member": "W", "r²SCAN": 43.2, "HSE06": 42.1, "PBEsol": 42.6}], "agreement": {"margin": 1.0, "all methods": {"on_each_member's_sign": {"agree": 3, "disagree": 0}, "on_each_pair's_order": {"agree": 3, "disagree": 0}}, "HSE06 against r²SCAN": {"on_each_member's_sign": {"agree": 3, "disagree": 0}, "on_each_pair's_order": {"agree": 3, "disagree": 0}, "mean_difference": -1.0, "mean_absolute_difference_as_percent_of_the_mean_size": 2.9, "mean_absolute_difference_in_changes_between_members_as_percent_of_their_mean_size": 1.2}, "PBEsol against r²SCAN": {"on_each_member's_sign": {"agree": 3, "disagree": 0}, "on_each_pair's_order": {"agree": 3, "disagree": 0}, "mean_difference": -0.333, "mean_absolute_difference_as_percent_of_the_mean_size": 1.4, "mean_absolute_difference_in_changes_between_members_as_percent_of_their_mean_size": 4.8}}}, {"quantity": "the guest's mean stiffness against being moved alone, as a change in per cent from that of the atom that it replaces", "methods_and_checks": ["Each value is from VASP's force constants in that method, our T-matrix for one defect, and phono3py's Boltzmann equation, with our own sum over the three lowest branches. HSE06 and PBEsol take part of their force constants from r²SCAN, so the three aren't independent. Scattering by free carriers is left out, and for dopants that give them the measured added resistivity is typically four times r²SCAN's. For other impurities r²SCAN's is typically off by a factor of 1.6, either way. Both missed our pass mark of 1.5."], "members": [{"member": "Be", "note": "In r²SCAN the guest has moved 0.8 Å off the site of the Al that it replaces, so it isn't a plain substitution.", "r²SCAN": -19.0, "HSE06": -15.0, "PBEsol": -15.0}, {"member": "Mo", "r²SCAN": 90.0, "HSE06": 102.0, "PBEsol": 93.0}, {"member": "W", "r²SCAN": 111.0, "HSE06": 119.0, "PBEsol": 120.0}], "agreement": {"margin": 2.0, "all methods": {"on_each_member's_sign": {"agree": 3, "disagree": 0}, "on_each_pair's_order": {"agree": 3, "disagree": 0}}, "HSE06 against r²SCAN": {"on_each_member's_sign": {"agree": 3, "disagree": 0}, "on_each_pair's_order": {"agree": 3, "disagree": 0}, "mean_difference": 8.0, "mean_absolute_difference_as_percent_of_the_mean_size": 10.9, "mean_absolute_difference_in_changes_between_members_as_percent_of_their_mean_size": 6.2}, "PBEsol against r²SCAN": {"on_each_member's_sign": {"agree": 3, "disagree": 0}, "on_each_pair's_order": {"agree": 3, "disagree": 0}, "mean_difference": 5.33, "mean_absolute_difference_as_percent_of_the_mean_size": 7.3, "mean_absolute_difference_in_changes_between_members_as_percent_of_their_mean_size": 4.6}}}]}